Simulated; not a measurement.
{"formula": "BeCN2", "space_group": "I-42d", "property": "point defect", "of": {"defect": "N vacancy"}, "method": {"name": "HSE06 supercell at one k-point, with the atoms held where r²SCAN left them after a search in PBEsol, and corrected for its size", "program": "VASP 6.6.1, with our DFT code for the band gap and the permittivities, and pydefect 0.10.1 for the correction", "known_error": "Seven anion vacancies' levels were 0.5 eV from measured ones on average."}, "notes": ["Charges from +3 to −3 were calculated, in a supercell of 128 atoms whose images lie 10.9 Å apart. There, at one mean-value k-point, away from Γ, VASP relaxed 13 defect structures with PBEsol, and then, with r²SCAN, the best at each charge that the defect held. A relaxation stops, often at its first step in the second functional, once it is predicted to gain under 4 meV more in the first or 8 meV in the second, and that gain is counted. One that runs out of steps may have up to 50 meV left. The size correction (after Kumagai and Oba) uses a static permittivity of 5.3 to 9.0 by axis.", "The remaining notes are on the crystal's structure and ground state.", "The gap in r²SCAN is typically 20 to 30% too narrow, by our tests."], "caution": "Some of these results are doubtful; see the notes after them.", "structure": {"cell": {"a": 7.723, "c": 5.052}, "sites": [["Be", "8d", 0.0525, 0.25, 0.125], ["C", "8d", 0.5625, 0.25, 0.125], ["N", "16e", 0.0708, 0.6977, 0.3977]], "relaxed_in": "r²SCAN", "starting_structure": "a guess, made by putting other elements into another crystal's structure, and relaxing or resizing it with learned potentials"}, "values": {"host_band_gap_eV": 5.8, "stable_charges": null, "transition_levels": [{"charges": "+1/0", "above_valence_band_eV": 4.25, "below_conduction_band_eV": 1.55}, {"charges": "0/-2", "above_valence_band_eV": null, "below_conduction_band_eV": null}, {"charges": "-2/-3", "above_valence_band_eV": null, "below_conduction_band_eV": null}]}, "ground_state": {"method": "r²SCAN", "program": "our DFT code", "energy_above_hull_meV_per_atom": 61, "magnetic_order": "none"}, "notes_on_the_results": {"notes": ["VASP then ran HSE06 on five of the defect's structures and on the perfect cell, with the atoms held. Those are the states that were stable in r²SCAN or might become so, and the hybrid hasn't tested any other charge. The valence-band top is the perfect cell's highest level, moved by r²SCAN's step from its k-point to the true top, and the gap of 5.8 eV is HSE06's by our DFT code.", "The study in r²SCAN has these doubts. At a charge of −2, but for the move of the conduction-band bottom to HSE06's, electrons are bound hardly more deeply than in the perfect crystal, if at all, and may lie on the host. So that charge isn't counted. Whether a charge more negative than 0 is stable isn't known, since that turns on an energy that this method can't give. The hybrid ran only on its structures, so a level beside a charge of −2 isn't settled here either.", "As the Fermi level rises through the gap, the defect's charge seems to go from +1 to 0, then −2, then −3. (+1/0) lies 4.25 eV above the valence-band top and 1.55 eV below the conduction-band bottom. (0/−2) isn't settled, and came out 4.30 eV above the valence-band top and 1.50 eV below the conduction-band bottom. It takes more than one electron at once (negative U), and there the charge −1 lies 0.13 eV higher. (−2/−3) isn't settled, and came out 5.37 eV above the valence-band top and 0.44 eV below the conduction-band bottom.", "Counting from the valence-band top, the study from r²SCAN's energies, in the same gap, has (+1/0) at 4.05 eV; (0/−2) at 4.32 eV; (−2/−3) at 5.38 eV. Not all of that study's levels are settled.", "At a charge of +1, its nearest C (at first 1.22 Å away) moves about 0.15 Å inwards. At a charge of 0, with one unpaired electron and 64% of the atoms' spin on one N and one C, its nearest C (at first 1.22 Å away) moves about 0.55 Å inwards. At a charge of −2, with one unpaired electron and 68% of the atoms' spin on one N and one C, its nearest C (at first 1.22 Å away) moves about 0.25 Å inwards. At a charge of −3, its nearest C (at first 1.22 Å away) moves about 0.3 Å inwards.", "HSE06 often makes so wide a gap too narrow, by a few tenths of an eV or, in the widest, by over 2 eV, so levels may lie further from one edge or both than is given, and one just inside the true gap may be missed.", "The remaining notes are on the crystal's structure and ground state.", "The crystal lies 61 meV per atom above another structure of this formula, one from our own calculations in space group Cmc2_1."]}, "run_times": {"this_property": ["Our DFT code, r²SCAN single point (16 atoms, 81 k-points): 6 s on 4 vCPUs (AMD EPYC).", "Our DFT code, HSE06 single point with band energies (16 atoms, 45 k-points, bands at 3 k-points): 34 s on 16 vCPUs (AMD EPYC).", "Our DFT code, r²SCAN single point with band energies (16 atoms, 6×6×6 k-mesh, bands at 4 k-points): 9 s on 4 vCPUs (AMD EPYC).", "Our DFT code, r²SCAN DFPT Γ-point phonons, permittivity and Born charges with their ground state (16 atoms, 81 k-points, further k-points of its own for the field's response): 21 s on 16 vCPUs (AMD EPYC).", "pydefect, finite-size charge corrections, 18 runs: 2 to 3 s each on 4 vCPUs, summing to 42 s.", "Its runs, timed or not, include those on the perfect crystal, and the semilocal search for the defect's structures."]}}